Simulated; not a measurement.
{"formula": "LiTl2InF6", "space_group": "Fm-3m", "property": "Bader charges", "method": {"name": "r²SCAN, with Bader's analysis of the density", "program": "our DFT code", "known_error": "In our tests on over 100 crystals, our DFT code's and VASP's mean charges of an element differed by 0.01 e in the median, and by about 0.3 e at most, in perchlorates, where our DFT code's match a calculation with all the electrons."}, "notes": ["A Bader charge is not an oxidation state: in a salt it's usually smaller, and in an alloy it also counts how the atoms share the space.", "Our own script averages the atoms' charges, and gives any maximum of the density on a bond between two like atoms of a non-metal or metalloid to those atoms.", "The values leave out spin–orbit coupling.", "The remaining notes are on the crystal's structure and ground state.", "Without spin–orbit coupling, the gap in r²SCAN of a halide of Tl or Pb is typically about 10% too narrow.", "With spin–orbit coupling a gap in r²SCAN is usually too narrow, so it needn't be nearer the real one than the gap without."], "values": {"mean_charges_e": {"Li": 0.93, "Tl": 0.88, "In": 2.16, "F": -0.81}, "mean_basin_volumes_Å3": {"Li": 3.2, "Tl": 25.2, "In": 10.8, "F": 13.9}}, "structure": {"cell": {"a": 8.392}, "sites": [["Li", "4a", 0, 0, 0], ["Tl", "8c", 0.25, 0.25, 0.25], ["In", "4b", 0.5, 0.5, 0.5], ["F", "24e", 0.251, 0, 0]], "relaxed_in": "r²SCAN", "starting_structure": "a calculated one from the Materials Project"}, "ground_state": {"method": "r²SCAN", "program": "our DFT code", "energy_above_hull_meV_per_atom": 0, "magnetic_order": "none"}, "run_times": {"this_property": ["Our DFT code, r²SCAN single point with Bader charges (10 atoms, 7×7×7 k-mesh): 13 s on 4 vCPUs (Intel Xeon)."]}}